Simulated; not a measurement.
{"formula": "Rb3HSe2O8", "space_group": "C2/c", "property": "lattice thermal conductivity", "of": {"temperature_K": 300}, "method": {"name": "harmonic phonons by finite displacements in r²SCAN", "program": "Our DFT code for the forces and phonopy 4.13 for the interpolation, with our own scripts for the force constants and sums", "known_error": "In our tests of r²SCAN, 11 of 136 crystals with a measured structure had an imaginary mode, and in 7 crystals whose lowest mode was at 20i to 73i cm⁻¹, VASP's lay within 9 cm⁻¹ of it."}, "notes": ["The remaining notes are on the crystal's structure and ground state.", "The gap in r²SCAN is typically 20 to 30% too narrow, by our tests."], "caution": "Some of these results are doubtful; see the notes after them.", "structure": {"cell": {"a": 15.453, "b": 6.104, "c": 10.458, "beta": 102.92}, "sites": [["Rb", "4e", 0, 0.2437, 0.25], ["Rb", "8f", 0.1931, 0.269, 0.6521], ["H", "4a", 0, 0, 0], ["Se", "8f", 0.1168, 0.2232, 0.9637], ["O", "8f", 0.0059, 0.1706, 0.9429], ["O", "8f", 0.1275, 0.4519, 0.8883], ["O", "8f", 0.1555, 0.2396, 0.1225], ["O", "8f", 0.1578, 0.0129, 0.9004]], "relaxed_in": "r²SCAN", "starting_structure": "a calculated one from the Materials Project"}, "values": {"conductivity_W_per_m_K": null}, "ground_state": {"method": "r²SCAN", "program": "our DFT code", "energy_above_hull_meV_per_atom": 0, "magnetic_order": "none"}, "notes_on_the_results": {"notes": ["No conductivity was calculated, since the Boltzmann equation needs every phonon to be real.", "There are imaginary modes at 6 of the 6 wavevectors that were calculated. The lowest calculated mode is 606i cm⁻¹ at Γ. It has 70% of its kinetic energy on H, 17% on O and 13% on Se. H moves furthest. So the crystal would distort at 0 K, unless zero-point motion prevents it. Heat can make such a structure stable, which harmonic phonons can't show."]}, "run_times": {"this_property": ["Our DFT code, r²SCAN single point (28 atoms, 32 k-points): 28 s on 4 vCPUs (Intel Xeon).", "Our DFT code, r²SCAN single point, 198 runs: from 10 s (28 atoms, 32 k-points) to 30 s (56 atoms, 16 k-points) on 16 vCPUs, summing to 67 min.", "Our DFT code, r²SCAN DFPT permittivity and Born charges with their ground state (28 atoms, 24 k-points, further k-points of its own for the field's response): 27 s on 16 vCPUs (AMD EPYC).", "phonopy, phonon spectrum and thermal properties from given force constants (28 atoms): 9 s on 4 vCPUs (AMD EPYC).", "phonopy, phonon density of states from given force constants (28 atoms): 4 s on 4 vCPUs (AMD EPYC).", "Together these used 18 vCPU-hours."]}}